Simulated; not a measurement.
{"property": "XPS core-level shifts at a defect", "host": "zircon, ZrSiO₄", "formula": "ZrSiO4", "space_group": "I4_1/amd", "defect": "N on a site of O next to a vacancy of O", "symbol": "N_O–v_O(+3)", "charge": 3, "series": ["Core-level shifts of N in zircon, ZrSiO₄", "Core-level shifts of the host's atoms around a guest on a site of O next to a vacancy of O in zircon, ZrSiO₄"], "method": "Every value is calculated by DFT, and not measured, in the plane-wave PAW program VASP 6.6.1. The cell has 180 sites, on a lattice from r²SCAN in our DFT code, with one mean-value k-point, a cutoff of 410 eV and the PAW files N, O, Si_GW and Zr_sv. The start is the lowest state of this charge in an earlier search of many sites, shapes and spins, in r²SCAN and HSE06. Its relaxation is in the meta-GGA r²SCAN, as a closed shell. That state's bonds, charges and core levels are used to choose at most three atoms, within 5.5 Å of the defect. On that structure, r²SCAN, the screened hybrid HSE06 and the GGA PBEsol give each one's binding energy as the difference of two total energies (ΔSCF), without and with a whole core hole. Its electron leaves the cell, the valence electrons relax, and the atoms and the other core electrons are held. The hole has no spin, and there is no spin–orbit coupling. Such an energy holds a constant of the PAW file, so only its shift is given, from a reference in the same supercell. Our own code aligns each cell with the perfect one by its far atoms' core levels, and takes out the potential of a charged defect's images, as Kumagai and Oba's point charges (Phys. Rev. B 89, 195205) in the crystal's calculated static permittivity. Bader charges are from critic2, with the smooth valence density summed in the whole density's basins, so they can differ from all-electron ones. The warm-ups start from neutral atoms' density, which in a charged cell draws a harmless warning from VASP's mixer (BRMIX).", "definitions": "A positive shift is to a higher binding energy. It's that between two peaks of one sample, with one Fermi level, in the limit of few defects. A defect that moves the Fermi level also moves all the peaks together, which isn't counted. A charged defect's own potential is counted, with no screening by free carriers or by a nearby defect of the other sign. The initial-state part is from the Kohn–Sham core level in the ground state, and the screening part is the rest, which is negative where the electrons screen the hole better than at the reference. The final state is the one that an SCF with a closed shell reached, and there are no satellites, widths or intensities. Few atoms lie beside a dilute defect, so a shift doesn't show that its peak could be seen. A small v is a vacancy.", "lab_check": "This method missed its lab check, whose mark was a mean miss of 25%. On 36 shifts of a host's atom with one or two known bonds changed, r²SCAN's mean miss was 0.63 eV, or 56% of the measured shifts' mean size (59% in HSE06 and 52% in PBEsol). Of the 34 that were measured at 0.3 eV or more, it gave 33 the right sign and 1 almost no shift, but it gave the smaller shift of Si–H in silicon the wrong sign. All are lines of O, C, Si, Ge or As, so no metal's line was checked, and none was measured at a lone defect in a bulk crystal. They are of the same bond at a surface, at an interface or in a film, where its strain, screening and charge differ. Our shift was too large in 13 of the 14 where our defect was charged (mostly O–H), and too small in 15 of the 22 where it was neutral. On 6 shifts between two forms of a guest, mostly in heavily doped or implanted samples, r²SCAN's mean miss was 2.55 eV (89%), with every sign right. Most of that miss is from two shifts in SiO₂ between forms of opposite charge, which it made about 2.5 times too large.", "known_error": "In our tests in r²SCAN, a cell about twice as large moved 35 shifts at 16 charged defects by a mean 0.02 eV (1.5% of their mean size) and at most 0.08, and 12 shifts at 6 neutral ones by a mean 0.04 eV (6%) and at most 0.15, at a deep defect in silicon. A cutoff of 600 eV with harder PAW files for the light elements moved 20 shifts by a mean 0.01 eV (0.7%). Like atoms' core levels in the perfect cells differ by up to 0.04 eV, and mostly by under 0.01, so a shift of under 0.1 eV means little. Searching 61 defects again, with three times the random moves, found a lower state at 7 of their 183 stable charges (4%).", "lines": [{"line": "N 1s", "atom": "N1", "which": "the defect's own N", "neighbours_in_r²SCAN": "1 O at 1.56 Å, 1 Si at 1.81 Å and 2 Zr at 2.25 to 2.38 Å", "Bader_charge_in_r²SCAN_e": -1.11, "against": "the line of N_O(-1) in the same crystal", "shift_eV": {"r²SCAN": 5.09, "HSE06": 5.3, "PBEsol": 4.86}, "agreement_between_methods": "The three methods agree on the sign. They span 0.44 eV, or 9% of their mean size.", "parts_in_r²SCAN_eV": {"initial_state": 4.87, "screening": 0.22}, "alignment_and_images_included_in_r²SCAN_eV": 0.94, "reference_sites_in_r²SCAN": [{"neighbours": "1 Si at 1.65 Å and 2 Zr at 2.03 to 2.15 Å", "Bader_charge_e": -1.87}]}, {"line": "Zr 3d", "atom": "Zr5", "which": "the Zr whose bonds the defect changes most, or one of several such, which is on or near a site of its own, 2.4 Å from the nearest part of the defect", "neighbours_in_r²SCAN": "6 O at 2.04 to 2.32 Å and 1 N at 2.38 Å", "Bader_charge_in_r²SCAN_e": 2.73, "against": "the line of Zr in the perfect crystal", "shift_eV": {"r²SCAN": 0.93, "HSE06": 0.98, "PBEsol": 0.91}, "agreement_between_methods": "The three methods agree on the sign. They span 0.07 eV, or 7% of their mean size.", "parts_in_r²SCAN_eV": {"initial_state": 0.97, "screening": -0.04}, "alignment_and_images_included_in_r²SCAN_eV": 0.68, "reference_sites_in_r²SCAN": [{"neighbours": "8 O at 2.13 to 2.28 Å", "Bader_charge_e": 2.75}]}, {"line": "O 1s", "atom": "O2", "which": "the O whose bonds the defect changes most, or one of several such, which is on or near a site of its own, 1.6 Å from the nearest part of the defect", "neighbours_in_r²SCAN": "1 N at 1.56 Å, 1 Si at 1.72 Å and 1 Zr at 2.18 Å", "Bader_charge_in_r²SCAN_e": -1.09, "against": "the line of O in the perfect crystal", "shift_eV": {"r²SCAN": 2.95, "HSE06": 3.01, "PBEsol": 2.91}, "agreement_between_methods": "The three methods agree on the sign. They span 0.10 eV, or 3% of their mean size.", "parts_in_r²SCAN_eV": {"initial_state": 3.25, "screening": -0.3}, "alignment_and_images_included_in_r²SCAN_eV": 0.68, "reference_sites_in_r²SCAN": [{"neighbours": "1 Si at 1.62 Å and 2 Zr at 2.13 to 2.28 Å", "Bader_charge_e": -1.48}]}], "structure_in_r²SCAN": {"shape": "One N lies 0.50 Å from a 3-fold site of O, with 1 O at 1.56 Å, 1 Si at 1.81 Å and 2 Zr at 2.25 to 2.38 Å. A 3-fold site of O is empty, 2.30 Å from the N. Of the host's other atoms, these have drawn together: Si–O from 3.31 to 1.75 Å. Of the host's other atoms, these have drawn apart: O–Zr from 2.27 to 3.19 Å.", "largest_force_eV_per_Å": 0.04, "triplet_above_the_closed_shell_at_this_structure_and_k_point_eV": 3.55, "nearest_and_most_shifted_atoms": {"columns": "atom, x, y and z (Å from the defect's middle), Bader charge (e), and initial-state shift (eV; N 1s, O 1s, Si 2p and Zr 3d) from its own site in the perfect crystal, or for one of the defect's own atoms from its reference", "rows": ["N1 0.193 0.490 1.025 -1.11 +4.87", "O2 1.436 1.110 0.323 -1.09 +3.25", "Si3 -0.124 1.688 2.345 +3.14 +0.96", "Zr4 -0.346 1.876 -0.662 +2.65 +0.75", "Zr5 -0.150 -1.862 0.959 +2.73 +0.97", "O6 -0.180 -2.954 -1.091 -1.52 +1.21", "Si7 -0.189 -2.417 -2.598 +3.17 +1.08", "O8 -0.225 2.947 1.323 -1.49 +0.81", "O9 -1.428 -1.540 -3.123 -1.48 +0.53", "O10 1.058 -1.562 -3.143 -1.48 +0.53", "O11 -2.170 -1.605 0.407 -1.48 +0.81", "O12 1.006 1.586 -2.404 -1.49 +1.20", "O13 1.858 -1.712 0.426 -1.47 +0.78", "O14 1.056 1.663 3.457 -1.48 +0.72", "O15 -1.413 1.610 -2.516 -1.48 +1.03", "Si16 2.980 1.459 0.993 +3.18 +1.24", "O17 -0.200 3.831 -1.031 -1.45 +1.12", "O18 -0.202 -3.526 -3.951 -1.61 +1.63"]}, "references": {"N_O(-1)": "One N lies on a 3-fold site of O, with 1 Si at 1.65 Å and 2 Zr at 2.03 to 2.15 Å."}, "primitive_cell_Å": ["3.3114 3.3114 2.9940", "-3.3114 -3.3114 2.9940", "3.3114 -3.3114 -2.9940"], "supercell_matrix": [[-3, -2, -2], [2, 0, -1], [0, -1, 2]], "nearest_image_Å": 13.8}, "run_times": ["r²SCAN relaxation in VASP, with core levels and a triplet's single point, 2 runs (179 to 180 atoms): 1,590 to 2,432 s each on 16 vCPUs (AMD EPYC).", "r²SCAN relaxation of the perfect cell in VASP, with core levels (180 atoms): 726 s on 16 vCPUs (AMD EPYC).", "r²SCAN single point in VASP, and its Bader charges in critic2, 3 runs (179 to 180 atoms): 317 to 892 s each on 16 vCPUs (AMD EPYC, Intel Xeon).", "r²SCAN single points without a core hole and with each, in VASP, from a semilocal warm-up, 4 runs (179 to 180 atoms): 768 to 1,515 s each on 16 vCPUs (AMD EPYC).", "HSE06 single point without a core hole, in VASP, from a semilocal warm-up, 3 runs (179 to 180 atoms): 1,275 to 1,585 s each on 16 vCPUs (AMD EPYC).", "HSE06 single point with a core hole, in VASP, from a semilocal warm-up, 6 runs (179 to 180 atoms): 1,240 to 1,931 s each on 16 vCPUs (AMD EPYC).", "PBEsol single points without a core hole and with each, in VASP, from a semilocal warm-up, 4 runs (179 to 180 atoms): 357 to 858 s each on 16 vCPUs (AMD EPYC, Intel Xeon).", "PBEsol single point without a core hole, in VASP, from a semilocal warm-up (180 atoms): 254 s on 16 vCPUs (AMD EPYC)."]}